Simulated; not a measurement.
{"formula": "ZrNiAuIn", "space_group": "F-43m", "property": "band gap", "method": {"name": "HSE06, without phonons or spin–orbit coupling", "program": "dft", "known_error": "In our tests HSE06 closed several narrow gaps, of up to 0.3 eV, and an optical one of 0.75 eV. A zero can also be false where the real crystal has a lower symmetry."}, "values": {"band_gap_eV": 0.0, "band_gap_with_spin_orbit_eV": null}, "structure": {"cell": {"a": 6.545}, "sites": [["Zr", "4a", 0, 0, 0], ["Ni", "4c", 0.25, 0.25, 0.25], ["Au", "4d", 0.75, 0.75, 0.75], ["In", "4b", 0.5, 0.5, 0.5]], "relaxed_in": "r²SCAN", "starting_structure": "a calculated one from the Alexandria database"}, "ground_state": {"method": "r²SCAN", "program": "dft", "energy_above_hull_meV_per_atom": 102, "band_gap_eV": 0.0, "band_gap_with_spin_orbit_eV": 0.0, "magnetic_order": "none"}, "notes_on_the_results": {"notes": ["HSE06 with spin–orbit coupling wasn't run, since so plain a metal would have no gap with it either."]}, "run_times": {"this_property": ["HSE06 single point with band energies (4 atoms, 6×6×6 k-mesh, bands at 4 k-points): 14 s on 16 vCPUs (AMD EPYC)."]}}